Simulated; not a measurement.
{"formula": "ZnCO3", "space_group": "R-3c", "property": "relaxed structure and ground state", "method": {"name": "SCAN", "program": "VASP 6.6.1", "in_general": "The crystal is relaxed with density functional theory in VASP, a plane-wave PAW code, using SCAN, a meta-GGA functional, with spin. DFT starts from a learned potential's guess (PET-MAD or PET-OMat) where that lies near the starting structure, and from the starting structure too where the guess goes far. A few collinear magnetic orders are tried wherever a moment survives, and the relaxation keeps the starting symmetry unless such an order lowers it. All this is at 0 K, for perfectly ordered crystals, without zero-point energy, spin–orbit coupling, a Hubbard U or long-range dispersion forces. VASP gives the energies, forces and stresses, and our own optimiser moves the atoms and the cell, with the stress corrected for the finite cutoff."}, "structure": {"cell": {"a": 4.64, "c": 14.903}, "sites": [["Zn", "6b", 0, 0, 0], ["C", "6a", 0, 0, 0.25], ["O", "18e", 0.2764, 0, 0.25]], "relaxed_in": "SCAN", "starting_structure": "a measured one from the Crystallography Open Database", "before_relaxation": {"space_group": "R-3c", "cell": {"a": 4.653, "c": 15.025}, "sites": [["Zn", "6b", 0, 0, 0], ["C", "6a", 0, 0, 0.25], ["O", "18e", 0.2764, 0, 0.25]]}}, "values": {"volume_Å3_per_atom": 9.26, "density_g_per_cm3": 4.5, "formation_energy_eV_per_atom": -1.586, "band_gap_eV": 4.38, "least_direct_gap_eV": 5.32, "magnetic_order": "none"}, "measured": ["Measured at an unlisted temperature: a = 4.653 Å and c = 15.025 Å (American Mineralogist 46, 1283, 1961; COD 9000099). The relaxed volume is 1.4% smaller. In the measured cell, the relaxed fractional coordinates put every atom within 0.01 Å of its measured place."], "notes_on_the_results": {"notes": ["Relaxed ZnCO₃: space group R-3c, 10 atoms in the primitive cell, 9.26 Å³ per atom, 4.50 g/cm³", "Neighbours: Zn has 6 O at 2.10 Å [ZnO₆ octahedron]. C has 3 O at 1.28 Å. O has 1 C at 1.28 Å and 2 Zn at 2.10 Å. The shortest Zn–Zn distance is 3.65 Å.", "Formation energy: −1.586 eV per atom, from hcp Zn (space group P6_3/mmc), graphite (space group P6_3/mmc) and O₂ molecules.", "Magnetism: no moments survive from a start with parallel spins.", "Band gap (SCAN): 4.38 eV, indirect, from the zone-boundary point k = (0, 0.5, 1) to a point near k = (0, 0, 1). The least direct gap is 5.32 eV, at a point near k = (0, 0, 0.61). Here k is in the reciprocal axes of the conventional cell."]}, "run_times": {"this_calculation": ["VASP, SCAN single point, 2 runs (10 atoms): 1.8 min (4×4×4 k-mesh, spin-polarised, light settings) and 2.2 min (245 k-points) on 4 vCPUs (Intel Xeon).", "The learned potential PET-OMat, finite-difference Hessian to precondition DFT's relaxation (10 atoms): 13 s on 4 vCPUs (AMD EPYC).", "VASP, SCAN relaxation (10 atoms, 4×4×4 k-mesh, 3 steps): 3.4 min on 4 vCPUs (Intel Xeon).", "VASP, SCAN single point with band energies (10 atoms, 100 k-points, bands at 139 k-points): 6.8 min on 4 vCPUs (Intel Xeon).", "Together these used 58 vCPU-minutes."]}}